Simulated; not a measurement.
{"formula": "LiAgIrF6", "space_group": "C2/c", "property": "Mössbauer parameters", "of": {"nucleus": "193Ir"}, "method": {"name": "r²SCAN", "program": "dft", "known_error": "These runs use the DFT code's usual PAW data, as the ground state did."}, "notes": ["The hyperfine field rests on the calculated magnetic order, leaves out its orbital and dipolar parts, which can be as large, and isn't given as a value. It has hardly been tested at this nucleus, and may be several times off.", "Spin–orbit coupling is left out, which can move the gradients at and beside Ir. In our tests it moved some heavy elements' by next to nothing, and Bi's in Bi₂Se₃ by over half.", "The gradients are those of the magnetic state, whose order, uneven filling of the orbitals or slight distortion can give a site a gradient or an asymmetry that the structure's symmetry forbids.", "The gradient at Ir depends on how its open d shell is filled, which spin–orbit coupling, left out here, can change. In our tests on four salts of Fe with nearly degenerate d orbitals, the splittings were mostly 1.6 to 3 times too large.", "The remaining notes are on the crystal's structure and ground state.", "The magnetic orders were compared without spin–orbit coupling, which is strong on Ir, and can change which is lowest.", "r²SCAN can choose the wrong magnetic order, or give one to a crystal that really has none."], "caution": "The crystal's structure or ground state is in some doubt; see the notes after the results.", "structure": {"cell": {"a": 5.291, "b": 8.959, "c": 10.3, "beta": 90.47}, "sites": [["Li", "4e", 0, 0.3201, 0.25], ["Ag", "4a", 0, 0, 0], ["Ir", "4e", 0, 0.6602, 0.25], ["F", "8f", 0.1439, 0.4986, 0.352], ["F", "8f", 0.1716, 0.1924, 0.8554], ["F", "8f", 0.1856, 0.1698, 0.3539]], "relaxed_in": "r²SCAN", "starting_structure": "a calculated one from the Alexandria database"}, "values": {"sites": {"Ir": {"isomer_shift_mm_per_s": -1.85, "quadrupole_splitting_mm_per_s": -6.15, "Vzz_1e21_V_per_m2": -39.8, "asymmetry": 0.12, "Vzz_axis": "at 86° to its shortest bond (to F)", "contact_hyperfine_field_T": null}}}, "ground_state": {"method": "r²SCAN", "program": "dft", "energy_above_hull_meV_per_atom": 11, "magnetic_order": "ferromagnetic", "kind_of_order_is_decided_in_this_method": false}, "notes_on_the_results": {"notes": ["The parameters are for atoms at rest. Velocities are for the γ ray of 73 keV. The splitting has the sign of eQVzz, for the ground level's tabulated quadrupole moment Q of +751 mb (Stone, IAEA, INDC(NDS)-0833, 2021).", "At Ir the calculation gives a contact hyperfine field of −42.9 T, counted as positive along the crystal's net spin moment.", "By Löwdin's projections in the DFT code, Ir's d orbitals hold 6.76 electrons, and dxy + dx²−y² − (dxz + dyz)/2 − dz² is −0.63, with z along the axis of Vzz. These counts move charge from anions to cations, so they compare only between sites with like neighbours, and to about 0.03 electron. A positive imbalance makes Vzz more positive, but uneven p orbitals, which aren't counted, often outweigh it.", "The isomer shift is against Ir metal, from the density at the nucleus by a straight line that is fitted to the measured shifts of 7 sites. So few sites make the known error itself unsure, and five of them are complex ions, which we calculated in salts of our own choice.", "The remaining notes are on the crystal's structure and ground state.", "The crystal's relaxation began in space group P-31c with 18 atoms in the primitive cell, and didn't keep that symmetry.", "The magnetic order is undecided, since the lowest states are too close to rank with confidence.", "The gap depends on the order: in r²SCAN and on the same k-points, another state, with opposed spins and no net moment, has a gap that is 0.12 eV wider.", "Without a U, the gap in r²SCAN of a compound with moments on an open d shell can be several times too narrow.", "We don't give the band gap with spin–orbit coupling, which is in doubt."]}, "run_times": {"this_property": ["r²SCAN single point with electric field gradients (18 atoms, 180 k-points, spin-polarised): 4.0 min on 4 vCPUs (Intel Xeon).", "r²SCAN single point (18 atoms, 180 k-points, spin-polarised): 75 s on 16 vCPUs (Intel Xeon).", "Together these used 36 vCPU-minutes."]}}